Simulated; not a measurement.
{"formula": "NaPuO3", "space_group": "Pnma", "property": "refractive index and optical absorption", "method": {"name": "r²SCAN by independent particles, moved to HSE06's gap, without excitons, local fields, phonons or spin–orbit coupling", "program": "dft", "known_error": "We have no test on magnets, and in our tests on 54 other crystals with direct gaps over 1.2 eV, it missed the refractive index measured below the gap by 3% on average."}, "notes": ["Spin–orbit coupling, which is left out, splits a partly filled f shell, and may change the gap and this spectrum markedly.", "The onsets share the error of HSE06's gap. We have no test on such magnets, and in our tests on four magnetic dioxides of actinides HSE06 missed the measured gap by 0.3 eV on average.", "The remaining notes are on the crystal's structure and ground state.", "A partly filled 5f shell has several states in r²SCAN, and a calculation can end in one that is up to 0.1 eV per atom above the lowest, with another gap and another ranking of the magnetic orders.", "r²SCAN puts the filled 5f levels of plutonium too high and the empty ones too low, so the real gap may be much wider than r²SCAN's, as it was by 1.5 to 2 eV in our tests of three dioxides.", "r²SCAN can choose the wrong magnetic order, or give one to a crystal that really has none."], "caution": "Some of these results are doubtful; see the notes after them.", "values": {"refractive_index_at_long_wavelengths": 2.34, "electronic_permittivity": 5.49, "refractive_index_at_589_nm": 2.69, "refractive_index_at_589_nm_by_polarisation": {"along a": 2.72, "along b": 2.72, "along c": 2.62}, "birefringence_at_long_wavelengths": 0.1, "birefringence_at_589_nm": 0.105, "abbe_number": null, "onset_of_direct_absorption_at_1_per_μm_eV": 2.16, "onset_above_band_gap_eV": 0.22, "onset_of_direct_absorption_at_10_per_μm_eV": 2.63, "direct_absorption_at_589_nm_per_μm": 0.36, "efficiency_of_an_ideal_solar_cell_0.5_μm_thick_by_direct_absorption_percent": 18.0}, "structure": {"cell": {"a": 5.838, "b": 8.195, "c": 5.729}, "sites": [["Na", "4c", 0.0367, 0.25, 0.4899], ["Pu", "4a", 0, 0, 0], ["O", "4c", 0.4573, 0.25, 0.5999], ["O", "8d", 0.2106, 0.5562, 0.6917]], "relaxed_in": "r²SCAN", "starting_structure": "a calculated one from the Open Quantum Materials Database"}, "ground_state": {"method": "r²SCAN", "program": "dft", "energy_above_hull_meV_per_atom": 66, "magnetic_order": "ferromagnetic"}, "notes_on_the_results": {"notes": ["Every transition is moved up by 1.32 eV, which makes the least direct gap 1.94 eV, as in HSE06. That is also its band gap.", "The transition across r²SCAN's least direct gap, at Γ, is forbidden or nearly so: its Kane energy 2|p|²/m is under 0.01 eV. No transition at that point up to 3.0 eV higher has a mean Kane energy of 1 eV.", "Some polarisation reaches 1 per μm at 2.14 eV, and at 2.29 eV all of them do, a spread of 0.15 eV. By axis, it is first reached at 2.15 eV along a, 2.29 eV along b and 2.14 eV along c.", "Up to 9 eV, the mean ε₂, smoothed by 0.1 eV, has peaks of 5.8 at 3.1 eV and 6.2 at 6.7 eV.", "Light of 589 nm lies above the direct gap, so the index there is the real part of a complex one, which we haven't tested and which can change fast with the wavelength. The mean index rises by 0.3127 from 656 to 486 nm, for an Abbe number of 5.4, which doesn't count, since the crystal absorbs at or near those wavelengths.", "Sunlight (AM1.5G) offers 15.9 mA/cm² above the band gap of 1.94 eV, of which a film 500 nm thick on a mirror, with no reflection at its front, absorbs 12.0. With only the radiative loss of a perfect absorber with that gap, a film's efficiency would be 18.0%. That is as uncertain as the absorption near the edge.", "The shift exceeds the gap that it corrects, so the strength of the absorption near the edge is uncertain. Where that absorption is strong, the index is uncertain too, even at long wavelengths. In a magnet one shift for all transitions is crude, and those within an ion's own shell, which colour many such crystals, are missing. With Pu, spin–orbit coupling could lower the edge by anything from almost nothing to about 1.2 eV, and no value from this spectrum is corrected for that. If p, d or f levels of Pu form a band edge, spin–orbit coupling mixes them, which can brighten a weak or forbidden transition, though not one that parity forbids, and can shrink the spread between polarisations. r²SCAN misplaces the f levels of Pu, so the transitions from or to them are unreliable.", "The remaining notes are on the crystal's structure and ground state.", "The ground state's moments on plutonium are the spins alone, without the orbital moments that spin–orbit coupling brings. The real moments on plutonium, and their order, may be quite different, or they may vanish.", "The gap depends on the magnetic order: on the k-points of the final runs in r²SCAN, an order with opposed spins at +13.0 meV per Pu has a gap about 0.3 eV wider than the given order's."]}, "run_times": {"this_property": ["HSE06 single point with band energies, 2 runs (20 atoms, 36 k-points, bands at 7 k-points, spin-polarised): 11 to 12 min each on 16 vCPUs (Intel Xeon).", "PBEsol+U single point, 2 runs (20 atoms, 8 k-points, spin-polarised): 17 to 36 s each on 4 vCPUs (Intel Xeon).", "PBEsol+U search for the lowest filling of the orbitals (20 atoms, 8 k-points, spin-polarised, light settings): 1.8 min on 4 vCPUs (Intel Xeon).", "r²SCAN single point with independent-particle optics, 2 runs (20 atoms, 192 k-points, spin-polarised): 2.5 min (1 k-point for the optics, 74 empty bands) and 22 min (108 empty bands, k·p interpolation between the k-points) on 16 vCPUs (Intel Xeon).", "Together these used 13 vCPU-hours."]}}